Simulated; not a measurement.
{"step": "SiH2Cl2* → SiHCl2* + H*", "covered_by": "Si*, 3 in the cell, or 2.6 a nm²", "face": "NiSi(111)", "about": "Part of a network of reactions for the thermal atomic layer deposition of NiSi on itself. The slab was cut from the crystal at rev-vdW-DF2's lattice (a = 5.156, b = 3.364, c = 5.600 Å), and is 8.2 Å thick, with its lowest 57% of atoms held and Ni and Si outermost. In rev-vdW-DF2 it had the lowest surface energy, by only 1 to 3%, of 39 endings of 9 low-index faces that aren't polar, each in its smallest cell, at chemical potentials midway between those of the film's equilibria with its two neighbouring solids. In rev-vdW-DF2's tests of this slab with Cl, CO and an adatom, a finer k-mesh than the energies' moved an energy of adsorption by up to 0.01 eV (0.8%), a wider cell (where the site was the same) by 0.009 eV (0.7%), and more held layers by 0.03 eV (2.3%), where the percentages are of those energies' mean size.", "method": "Plane-wave PAW DFT in our DFT code. rev-vdW-DF2 made the structures and vibrations, from starts that learned potentials proposed, and r²SCAN+rVV10, optB88-vdW and RPBE are single points on those structures. optB88-vdW is close kin to rev-vdW-DF2, so their agreement shows little. RPBE has no dispersion, so it binds large fragments too weakly, to the slab and to each other. A star marks what is adsorbed. Energies are electronic, with no zero-point energy unless they say so. PET-MAD ran with D3 dispersion. The slab is Ni42Si48, with its lowest 51 atoms held, in a cell of 1.16 nm² by 25 Å, with a dipole correction. Its k-mesh is 2×2 shifted for structures and 3×3 shifted for energies, which are extrapolated from a Gaussian smearing of 0.2 eV. Each energy had a search for lower electronic states. rev-vdW-DF2's also tested for a magnet, and the other methods have spin only where it found one. In a bond or a structure the slab's atoms are marked (s) and the layer's (l), and z is from the slab's highest atom under the layer alone. Atoms count as bonded within 1.22 times the sum of their covalent radii plus 0.1 Å, and hollows of different stacking aren't told apart. Wavenumbers are with the slab held still, so by the reduced mass the stretch of a bond to one of its atoms is too low, by up to about half where that atom is much the lighter. The layer is held still too, so the stretch of a heavy atom's bond to one of its light atoms can be several times too low. The layer serves as the surface. Its atoms stay near their places in the lowest arrangement found in which all touch the slab, and none of the slab's moves by over about 1.8 Å. Each energy is taken against that layer alone. Whatever the equation names is added to the whole layer. Whether such a layer would form, or last at a process's temperature, isn't tested here. Each reactant and product is at its lowest found, in a cell of its own with the whole layer. But SiH2Cl2* was sought by landing the free molecule, so a lower form may lie behind a barrier. A path may pass through such a form, and the values still count from the given one.", "the_layer_alone_in_rev-vdW-DF2": {"copies_by_their_bonds": {"Si to 2 Ni and 3 Si": 3}}, "search": "The learned potential PET-MAD began 18 scans and 40 guesses with the bonds half made, and refined the lowest. DFT tried 2 of its lowest paths, and a lower one may exist. Moves between sites are taken to be faster than the step.", "known_errors": ["Against 15 barriers of small molecules on Ru, Rh, Ir and NiAl, derived from measurements (three are those of functionals that match molecular beams, one of them RPBE), the mean absolute error was 0.41 eV (46% of the mean size) in rev-vdW-DF2, 0.50 (55%) in r²SCAN+rVV10, 0.35 (39%) in optB88-vdW and 0.16 (18%) in RPBE. On average rev-vdW-DF2 put the 7 from the gas 0.56 eV (77%) too low, the 5 splittings on the surface 0.29 eV (31%) too low and the 3 recombinations 0.28 eV (22%) too high. In rev-vdW-DF2, 29 differences between them of over 0.2 eV (0.87 on average) were 58% off, and 86% had the right sign. So rev-vdW-DF2 missed our pass mark (0.2 eV and 25%, with differences under 50% off and 85% right in sign). RPBE met it. Trends between faces are barely tested. No measured case had a halogen, a precursor or a large ligand, or was on Mo or a silicide.", "That check is of clean faces. Among spectators only two values were checked, water's binding among O on Ru and CO's barrier to burning among O on Rh (with 0.44 of a layer, against the measured 0.5), and the mean absolute error was 0.18 eV (20% of the mean size) in rev-vdW-DF2, 0.33 (37%) in r²SCAN+rVV10, 0.18 (21%) in optB88-vdW and 0.27 (30%) in RPBE. These are too few for a pass.", "A lower arrangement may exist. A fragment that is no step's reactant has seldom had such a start.", "Of 161 random states and tops on covered faces, a search twice as long from another seed found one lower by over 0.1 eV for 29 (18%), by 1.12 eV at most, and only a higher one for 25. It found one for 1 of the 2 that had none.", "In 14 random cases with no spin in the narrower cells, VASP's r²SCAN+rVV10 gave the saddles' heights over their two ends within 0.008 eV of this program's on average (1.0% of their mean size), and 0.04 eV at worst."], "outcome": "The top is a saddle that was converged on DFT's forces, with a negative curvature along its mode. DFT relaxations from its two sides gave the structures before and after it. Those could stop at 0.05 eV/Å, so either may be a shelf and no true minimum.", "top_above_the_reactants_eV": {"covered": {"rev-vdW-DF2": 0.3, "r²SCAN+rVV10": 0.3, "optB88-vdW": 0.4, "RPBE": 0.5, "range": "0.20 eV, 53% of their mean size (0.10 eV without RPBE)"}, "clean": {"rev-vdW-DF2": 0.18, "r²SCAN+rVV10": 0.16, "optB88-vdW": 0.27, "RPBE": 0.28}}, "top_above_the_free_molecule_eV": {"covered": {"rev-vdW-DF2": -0.1, "r²SCAN+rVV10": -0.1, "optB88-vdW": -0.09, "RPBE": 0.71, "range": "0.81 eV, 324% of their mean size (0.01 eV without RPBE)", "signs": "differ, but only by RPBE's"}, "clean": {"rev-vdW-DF2": -0.22, "r²SCAN+rVV10": -0.26, "optB88-vdW": -0.22, "RPBE": 0.48}}, "top_above_the_products_eV": {"covered": {"rev-vdW-DF2": 0.99, "r²SCAN+rVV10": 1.14, "optB88-vdW": 1.06, "RPBE": 1.24, "range": "0.25 eV, 23% of their mean size (0.15 eV without RPBE)"}, "clean": {"rev-vdW-DF2": 1.45, "r²SCAN+rVV10": 1.63, "optB88-vdW": 1.51, "RPBE": 1.48}}, "reaction_energy_eV": {"covered": {"rev-vdW-DF2": -0.69, "r²SCAN+rVV10": -0.83, "optB88-vdW": -0.66, "RPBE": -0.74, "range": "0.17 eV, 23% of their mean size (0.17 eV without RPBE)", "signs": "agree"}, "clean": {"rev-vdW-DF2": -1.27, "r²SCAN+rVV10": -1.47, "optB88-vdW": -1.24, "RPBE": -1.21}}, "rise_of_the_top_from_the_clean_face_eV": {"rev-vdW-DF2": 0.12, "r²SCAN+rVV10": 0.16, "optB88-vdW": 0.13, "RPBE": 0.22, "range": "0.10 eV, 63% of their mean size (0.04 eV without RPBE)", "signs": "agree"}, "rates": {"about": "By transition-state theory, at kT/h over the highest in free energy of the top and the two sides, with no tunnelling, diffusion or count of equivalent paths. Where two fragments meet, a constant is per site, and is to be multiplied by both coverages. The adsorbate's atoms vibrate harmonically on a rigid slab, with imaginary modes and those under 50 cm⁻¹ raised to that, which understates the entropy of what is loosely bound. They leave out the layer's own vibrations and the entropy of its arrangements.", "°C": [200, 300, 400], "forward": {"rev-vdW-DF2_zero_point_change_to_the_top_eV": -0.03, "rev-vdW-DF2_prefactor_over_the_top_at_300_°C_per_s": "3.3e+11", "log10_rate_constant_per_s": {"rev-vdW-DF2": [8.7, 9.2, 9.5], "r²SCAN+rVV10": [8.6, 9.1, 9.5], "optB88-vdW": [7.6, 8.3, 8.8], "RPBE": [6.6, 7.4, 8.0], "range": [2.1, 1.8, 1.5], "range_without_RPBE": [1.1, 0.9, 0.7]}}, "backward": {"rev-vdW-DF2_zero_point_change_to_the_top_eV": -0.01, "rev-vdW-DF2_prefactor_over_the_top_at_300_°C_per_s": "2.7e+12", "log10_rate_constant_per_s": {"rev-vdW-DF2": [1.9, 3.8, 5.1], "r²SCAN+rVV10": [0.4, 2.5, 4.0], "optB88-vdW": [1.3, 3.2, 4.6], "RPBE": [-0.7, 1.6, 3.2], "range": [2.6, 2.2, 1.9], "range_without_RPBE": [1.5, 1.3, 1.1]}}, "from_the_gas": {"about": "Of an ideal gas that is trapped at every collision, and then either leaves or takes this step, on 15 sites a nm².", "collisions_per_site_and_s_at_10_Pa": [8000.0, 7300.0, 6700.0], "log10_chance_per_collision": {"rev-vdW-DF2": [-3.3, -3.4, -3.4], "r²SCAN+rVV10": [-3.3, -3.3, -3.3], "optB88-vdW": [-3.3, -3.4, -3.4], "RPBE": [-11.9, -10.4, -9.4], "range": [8.6, 7.1, 6.1], "range_without_RPBE": [0.0, 0.1, 0.1]}}}, "in_rev-vdW-DF2": {"apart": {"SiH2Cl2*": "no bond to the slab", "SiHCl2*": "Si to 1 Si", "H*": "H to 1 Si"}, "along_the_path": {"before": {"eV_against_the_top_on_the_structures_mesh": -0.26, "parting_Si2–H4_Å": 1.49, "bonded": "no bond to the slab"}, "top": {"eV_against_the_top_on_the_structures_mesh": 0.0, "parting_Si2–H4_Å": 1.65, "bonded": "Si to 1 Ni; H to 1 Ni"}, "after": {"eV_against_the_top_on_the_structures_mesh": -0.11, "parting_Si2–H4_Å": 2.34, "bonded": "Si to 1 Ni; H to 1 Ni and 1 Si"}}, "at_the_top": {"bonds_to_the_slab_Å": {"Si2–Ni(s)": [2.51], "H4–Ni(s)": [1.57]}, "own_bonds_Å": {"Cl1–Si2": 2.08, "Si2–H3": 1.48, "Si2–H4": 1.65, "Si2–Cl5": 2.08}, "bader_charge_e": -0.09, "bader_charges_e": {"Cl1": -0.74, "Si2": 2.49, "H3": -0.62, "H4": -0.49, "Cl5": -0.73}, "work_function_eV": {"the_layer_alone": 4.85, "with_it": 4.99}, "wavenumbers_cm-1": "56i 25 35 39 104 168 238 449 499 537 680 720 1088 1576 2177", "structure_Å": "Cl1 0.00 0.00 2.94; Si2 1.97 -0.04 2.29; H3 2.39 -1.46 2.26; H4 2.01 1.30 1.33; Cl5 3.14 0.86 3.76; Ni(s) 2.23 0.68 -0.10"}}, "notes": ["SiH2Cl2* is taken as it lands from the gas, with no full bond from its Si to the slab. A form with one may be much lower, and may be the one in which it lands on another face.", "The two faces' tops are bound in unlike ways, so their difference includes a change of path.", "In RPBE the reactant lies above the free molecule at this structure, so barriers and rates from that state mean little there."], "run_times": ["a search for a fragment's layers with the learned potential PET-MAD (111 atoms): 1,681 s on 16 vCPUs (AMD EPYC).", "anneals by molecular dynamics, and relaxations with a learned potential, and not DFT (93 atoms): 109 s on one shared H100.", "relaxations with a learned potential, and not DFT (93 atoms): 1 s on one shared H100.", "rev-vdW-DF2 relaxation of a slab in our DFT code, 3 runs (93 atoms): 56 to 292 s each on 16 vCPUs (AMD EPYC, Intel Xeon).", "rev-vdW-DF2 single point on a slab in our DFT code, with a search for lower electronic states, 3 runs (93 to 98 atoms): 19 to 661 s each on 16 vCPUs (AMD EPYC, Intel Xeon).", "a search for a fragment's poses with the learned potential PET-MAD (98 atoms): 614 s on 16 vCPUs (AMD EPYC).", "a search for a step's saddles with the learned potential PET-MAD (98 atoms): 2,573 s on 16 vCPUs (Intel Xeon).", "rev-vdW-DF2 search for a saddle and its ends in our DFT code, with the learned potential PET-MAD choosing the steps (98 atoms): 1,555 s on 16 vCPUs (Intel Xeon).", "r²SCAN+rVV10 single point on a slab in our DFT code, with a search for lower electronic states, 2 runs (93 to 98 atoms): 116 to 618 s each on 16 vCPUs (AMD EPYC, Intel Xeon).", "optB88-vdW single point on a slab in our DFT code, with a search for lower electronic states, 2 runs (93 to 98 atoms): 39 to 109 s each on 16 vCPUs (AMD EPYC, Intel Xeon).", "RPBE single point on a slab in our DFT code, with a search for lower electronic states, 2 runs (93 to 98 atoms): 47 to 73 s each on 16 vCPUs (AMD EPYC).", "rev-vdW-DF2 force constants of an adsorbate by finite differences in our DFT code (98 atoms): 939 s on 16 vCPUs (Intel Xeon)."]}